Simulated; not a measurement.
{"formula": "Hf4Se", "space_group": "I-42d", "property": "relaxed structure and formation energy", "method": {"name": "r²SCAN", "program": "dft", "known_error": "On compounds other than oxides and halides in our tests, it missed measured formation enthalpies by 0.06 eV per atom and volumes by 1.6% on average. Its competing phases and elements may have used any of our builds. Put on one zero, their energies agreed within 0.13 meV per atom in nine of ten, but about one magnetic run in fifty ended in another state."}, "notes": ["A learned potential took the relaxation's first steps, and DFT finished it. No distortion of lower symmetry was looked for, except any that an order of spins or orbitals brings, so the crystal may be unstable against one.", "The values with spin–orbit coupling rest on a further run, with no atom moved. All the others leave it out.", "The hull is built from a list of measured and predicted phases of these elements, in the same method. Most of those were relaxed by a learned potential and then loosely by DFT, which in a few left the potential's cell as it was.", "In our tests the cohesive energies of 22 transition metals missed by 0.4 eV per atom on average, and a compound carries its elements' errors in proportion.", "The states at the Fermi level are averaged over about 0.1 eV.", "The formation energy is relative to hcp Hf and trigonal Se.", "Our list of phases has no other structure of this formula, so none was compared."], "structure": {"cell": {"a": 8.311, "c": 6.129}, "sites": [["Hf", "16e", 0.0661, 0.1952, 0.3703], ["Se", "4a", 0, 0, 0]], "relaxed_in": "r²SCAN", "before_relaxation": {"source": "a calculated one from the Alexandria database", "space_group": "I-42d", "cell": {"a": 8.336, "c": 6.148}, "sites": [["Hf", "16e", 0.0663, 0.195, 0.37], ["Se", "4a", 0, 0, 0]]}}, "values": {"formation_energy_eV_per_atom": -0.472, "energy_above_hull_meV_per_atom": 87, "cohesive_energy_eV_per_atom": 6.07, "band_gap_eV": 0.0, "states_at_fermi_level_per_eV_per_atom": 0.28, "unenhanced_sommerfeld_coefficient_mJ_per_K2_per_mol_of_atoms": 0.65, "density_g_per_cm3": 12.44, "volume_Å3_per_atom": 21.17, "magnetic_order": "none", "formation_energy_with_spin_orbit_eV_per_atom": -0.47, "band_gap_with_spin_orbit_eV": 0.0, "states_at_fermi_level_with_spin_orbit_per_eV_per_atom": 0.27, "dimensions_of_bonding": 3, "is_polar": false, "nearest_neighbours_Å": {"Hf–Se": 2.69}, "neighbours": {"Hf": "2 Se at 2.69 and 2.84 Å and 10 Hf at 2.90 to 3.61 Å", "Se": "8 Hf (4 at 2.69 and 4 at 2.84 Å) [SeHf₈ triangular dodecahedron]"}, "lowest_mixture_of_other_formulas": [{"formula": "Hf2Se", "space_group": "P6_3/mmc", "share_of_atoms": 0.6, "formation_energy_eV_per_atom": -0.932, "structure_is_from": "the Materials Project"}, {"formula": "Hf", "share_of_atoms": 0.4}], "energy_above_that_mixture_meV_per_atom": 87}, "notes_on_the_results": {"notes": ["No lower state came from starting with parallel spins.", "It has no gap, as the valence and conduction bands overlap, by at least 0.56 eV.", "With spin–orbit coupling it has no gap, as the valence and conduction bands overlap by at least 0.58 eV. Without it there is none, as they overlap by at least 0.56 eV. The two overlaps come from different k-points, so a change in them needn't all be the coupling's."]}, "run_times": {"relaxation_and_ground_state": ["The learned potential PET-MAD, first guess at the structure, which DFT may not use (10 atoms): 16 s on 4 vCPUs (Intel Xeon).", "r²SCAN single point, 5 runs (10 atoms): from 8 s (192 k-points, light settings) to 58 s (192 k-points, spin-polarised, light settings) on 4 vCPUs, summing to 2.8 min.", "r²SCAN relaxation (10 atoms, 192 k-points, 6 steps): 74 s on 4 vCPUs (Intel Xeon Platinum 8259CL).", "r²SCAN single point with band energies, 2 runs (10 atoms, 256 k-points): 42 s (bands at 139 k-points) and 45 s (bands at 18 k-points) on 4 vCPUs (Intel Xeon 6975P-C).", "r²SCAN single point with band energies (10 atoms, 256 k-points, bands at 353 k-points): 27 s on 16 vCPUs (AMD EPYC).", "r²SCAN single point with density of states (10 atoms, 5×5×5 k-mesh, 10×10×10 k-mesh for the density of states): 44 s on 4 vCPUs (AMD EPYC 7R32).", "r²SCAN+SOC single point with density of states (10 atoms, 5×5×5 k-mesh, 10×10×10 k-mesh for the density of states): 43 s on 16 vCPUs (AMD EPYC).", "r²SCAN+SOC single point with band energies (10 atoms, 5×5×5 k-mesh, bands at 11 k-points): 48 s on 4 vCPUs (AMD EPYC 9R45).", "Together these used 48 vCPU-minutes."]}}